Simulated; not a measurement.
{"formula": "YScO3", "space_group": "Ibca", "property": "infrared spectrum", "method": {"name": "r²SCAN, from the harmonic vibrations at Γ and the Born charges", "program": "dft", "known_error": "In our tests of r²SCAN on 200 measured infrared and Raman lines of 41 crystals, half of the frequencies were within 1.6% and nine in ten within 7%, soft ones worst, but no intensity was compared with a measurement."}, "notes": ["By symmetry, the optical modes are 12Ag + 14B1g + 14B2g + 14B3g, seen in Raman spectra alone; 16B1u + 16B2u + 16B3u, seen in infrared spectra alone; and 15Au, seen in neither.", "The lines are at their harmonic, transverse frequencies. Stability away from Γ wasn't calculated. Intensities are areas, averaged over directions and for a mole of the formula as it's written. A relative one has the largest as 100, and is null where symmetry forbids the line. Brackets give the direction of the field that is absorbed. Only the main shares of the kinetic energy are given. A line with no motion named may still stretch bonds.", "The remaining notes are on the crystal's structure and ground state.", "The gap in r²SCAN is typically 20 to 30% too narrow, by our tests."], "caution": "Some of these results are doubtful; see the notes after them.", "structure": {"cell": {"a": 10.187, "b": 10.213, "c": 10.293}, "sites": [["Y", "8d", 0.25, 0.0322, 0], ["Y", "8e", 0, 0.25, 0.0361], ["Sc", "8b", 0.25, 0.25, 0.25], ["Sc", "8c", 0.4626, 0, 0.25], ["O", "16f", 0.1098, 0.1505, 0.8744], ["O", "16f", 0.1163, 0.1082, 0.1616], ["O", "16f", 0.1577, 0.1224, 0.6182]], "relaxed_in": "r²SCAN", "starting_structure": "an ordered model of a disordered alloy, made by putting other elements into a structure from the Materials Project or the Crystallography Open Database and relaxing it with the learned potential PET-OMat"}, "values": {"infrared_active_lines": 48, "strongest_line_cm-1": 405, "its_intensity_km_per_mol": 676, "total_intensity_km_per_mol": 4806, "highest_polar_longitudinal_frequency_cm-1": 679, "lines": [{"frequency_cm-1": 126, "symmetry": "B3g", "relative_intensity": null, "raman_active": true, "kinetic_energy": "Y 91%"}, {"frequency_cm-1": 127, "symmetry": "B2g", "relative_intensity": null, "raman_active": true, "kinetic_energy": "Y 86%"}, {"frequency_cm-1": 127, "symmetry": "B3u (∥ a)", "relative_intensity": 0, "raman_active": false, "kinetic_energy": "Y 67%, Sc 24%"}, {"frequency_cm-1": 138, "symmetry": "Au", "relative_intensity": null, "raman_active": false, "kinetic_energy": "Y 61%, Sc 32%"}, {"frequency_cm-1": 139, "symmetry": "B2u (∥ b)", "relative_intensity": 0, "raman_active": false, "kinetic_energy": "Y 63%, Sc 20%, O 17%"}, {"frequency_cm-1": 146, "symmetry": "B1g", "relative_intensity": null, "raman_active": true, "kinetic_energy": "Y 73%, Sc 20%"}, {"frequency_cm-1": 148, "symmetry": "B3g", "relative_intensity": null, "raman_active": true, "kinetic_energy": "Y 69%, Sc 22%"}, {"frequency_cm-1": 151, "symmetry": "Au", "relative_intensity": null, "raman_active": false, "kinetic_energy": "Y 65%, Sc 24%"}, {"frequency_cm-1": 157, "symmetry": "B2g", "relative_intensity": null, "raman_active": true, "kinetic_energy": "Y 72%, Sc 18%"}, {"frequency_cm-1": 159, "symmetry": "B1g", "relative_intensity": null, "raman_active": true, "kinetic_energy": "Y 65%, Sc 22%"}, {"frequency_cm-1": 164, "symmetry": "B1u (∥ c)", "relative_intensity": 3, "raman_active": false, "kinetic_energy": "Y 69%, Sc 23%"}, {"frequency_cm-1": 167, "symmetry": "Ag", "relative_intensity": null, "raman_active": true, "kinetic_energy": "Y 81%"}, {"frequency_cm-1": 172, "symmetry": "B3u (∥ a)", "relative_intensity": 0, "raman_active": false, "kinetic_energy": "Y 69%, O 16%"}, {"frequency_cm-1": 173, "symmetry": "B1u (∥ c)", "relative_intensity": 0, "raman_active": false, "kinetic_energy": "Sc 75%, Y 16%"}, {"frequency_cm-1": 175, "symmetry": "B1g", "relative_intensity": null, "raman_active": true, "kinetic_energy": "Y 84%"}, {"frequency_cm-1": 177, "symmetry": "Au", "relative_intensity": null, "raman_active": false, "kinetic_energy": "Sc 91%"}, {"frequency_cm-1": 177, "symmetry": "B1u (∥ c)", "relative_intensity": 0, "raman_active": false, "kinetic_energy": "Y 82%"}, {"frequency_cm-1": 185, "symmetry": "B3g", "relative_intensity": null, "raman_active": true, "kinetic_energy": "Y 85%"}, {"frequency_cm-1": 194, "symmetry": "B2u (∥ b)", "relative_intensity": 4, "raman_active": false, "kinetic_energy": "Sc 58%, Y 40%"}, {"frequency_cm-1": 195, "symmetry": "B2u (∥ b)", "relative_intensity": 0, "raman_active": false, "kinetic_energy": "Sc 71%, Y 20%"}, {"frequency_cm-1": 195, "symmetry": "Ag", "relative_intensity": null, "raman_active": true, "kinetic_energy": "Y 85%"}, {"frequency_cm-1": 196, "symmetry": "B3u (∥ a)", "relative_intensity": 3, "raman_active": false, "kinetic_energy": "Y 51%, Sc 46%"}, {"frequency_cm-1": 206, "symmetry": "B2u (∥ b)", "relative_intensity": 4, "raman_active": false, "kinetic_energy": "Sc 55%, Y 38%"}, {"frequency_cm-1": 209, "symmetry": "B3u (∥ a)", "relative_intensity": 0, "raman_active": false, "kinetic_energy": "Y 46%, Sc 44%"}, {"frequency_cm-1": 221, "symmetry": "B1u (∥ c)", "relative_intensity": 0, "raman_active": false, "kinetic_energy": "Sc 56%, O 40%"}, {"frequency_cm-1": 225, "symmetry": "B1u (∥ c)", "relative_intensity": 6, "raman_active": false, "kinetic_energy": "Sc 81%", "motion": "stretches Sc–O"}, {"frequency_cm-1": 234, "symmetry": "B2g", "relative_intensity": null, "raman_active": true, "kinetic_energy": "Sc 67%, O 19%"}, {"frequency_cm-1": 236, "symmetry": "Ag", "relative_intensity": null, "raman_active": true, "kinetic_energy": "Sc 62%, O 31%"}, {"frequency_cm-1": 239, "symmetry": "B3u (∥ a)", "relative_intensity": 33, "raman_active": false, "kinetic_energy": "O 47%, Sc 40%", "motion": "stretches Sc–O"}, {"frequency_cm-1": 243, "symmetry": "Au", "relative_intensity": null, "raman_active": false, "kinetic_energy": "O 51%, Sc 35%", "motion": "stretches Sc–O"}, {"frequency_cm-1": 246, "symmetry": "B2g", "relative_intensity": null, "raman_active": true, "kinetic_energy": "Y 71%, O 26%"}, {"frequency_cm-1": 249, "symmetry": "B3u (∥ a)", "relative_intensity": 0, "raman_active": false, "kinetic_energy": "Sc 59%, O 22%, Y 19%"}, {"frequency_cm-1": 250, "symmetry": "B3g", "relative_intensity": null, "raman_active": true, "kinetic_energy": "Y 70%, O 30%"}, {"frequency_cm-1": 252, "symmetry": "B2u (∥ b)", "relative_intensity": 16, "raman_active": false, "kinetic_energy": "O 62%, Sc 33%", "motion": "stretches Sc–O"}, {"frequency_cm-1": 259, "symmetry": "B1u (∥ c)", "relative_intensity": 18, "raman_active": false, "kinetic_energy": "O 51%, Sc 46%", "motion": "stretches Sc–O"}, {"frequency_cm-1": 263, "symmetry": "B1g", "relative_intensity": null, "raman_active": true, "kinetic_energy": "Sc 49%, O 31%, Y 20%"}, {"frequency_cm-1": 268, "symmetry": "B2u (∥ b)", "relative_intensity": 73, "raman_active": false, "kinetic_energy": "O 49%, Sc 41%", "motion": "stretches Sc–O"}, {"frequency_cm-1": 274, "symmetry": "Au", "relative_intensity": null, "raman_active": false, "kinetic_energy": "Sc 58%, O 29%", "motion": "stretches Sc–O"}, {"frequency_cm-1": 275, "symmetry": "B3g", "relative_intensity": null, "raman_active": true, "kinetic_energy": "Sc 49%, Y 27%, O 25%"}, {"frequency_cm-1": 283, "symmetry": "B3u (∥ a)", "relative_intensity": 0, "raman_active": false, "kinetic_energy": "O 74%, Y 17%", "motion": "stretches Y–O"}, {"frequency_cm-1": 285, "symmetry": "B3g", "relative_intensity": null, "raman_active": true, "kinetic_energy": "O 77%, Y 17%", "motion": "stretches Sc–O"}, {"frequency_cm-1": 285, "symmetry": "B1u (∥ c)", "relative_intensity": 8, "raman_active": false, "kinetic_energy": "O 68%, Sc 26%", "motion": "stretches Sc–O"}, {"frequency_cm-1": 285, "symmetry": "B1g", "relative_intensity": null, "raman_active": true, "kinetic_energy": "O 59%, Sc 27%", "motion": "stretches Sc–O"}, {"frequency_cm-1": 292, "symmetry": "B2u (∥ b)", "relative_intensity": 2, "raman_active": false, "kinetic_energy": "Sc 64%, O 24%", "motion": "stretches Sc–O"}, {"frequency_cm-1": 294, "symmetry": "B2g", "relative_intensity": null, "raman_active": true, "kinetic_energy": "Sc 64%, Y 22%"}, {"frequency_cm-1": 296, "symmetry": "Ag", "relative_intensity": null, "raman_active": true, "kinetic_energy": "O 94%", "motion": "stretches Sc–O"}, {"frequency_cm-1": 296, "symmetry": "Au", "relative_intensity": null, "raman_active": false, "kinetic_energy": "O 61%, Y 20%, Sc 19%"}, {"frequency_cm-1": 301, "symmetry": "B1g", "relative_intensity": null, "raman_active": true, "kinetic_energy": "O 62%, Sc 35%", "motion": "stretches Sc–O"}, {"frequency_cm-1": 311, "symmetry": "Au", "relative_intensity": null, "raman_active": false, "kinetic_energy": "Sc 70%, O 27%"}, {"frequency_cm-1": 314, "symmetry": "B3u (∥ a)", "relative_intensity": 38, "raman_active": false, "kinetic_energy": "O 76%, Y 15%", "motion": "stretches Sc–O"}, {"frequency_cm-1": 317, "symmetry": "B2g", "relative_intensity": null, "raman_active": true, "kinetic_energy": "O 80%, Sc 17%", "motion": "stretches Sc–O"}, {"frequency_cm-1": 318, "symmetry": "B1u (∥ c)", "relative_intensity": 29, "raman_active": false, "kinetic_energy": "O 60%, Sc 33%", "motion": "stretches Sc–O and Y–O"}, {"frequency_cm-1": 319, "symmetry": "B2u (∥ b)", "relative_intensity": 71, "raman_active": false, "kinetic_energy": "O 80%, Y 15%", "motion": "stretches Sc–O and Y–O"}, {"frequency_cm-1": 321, "symmetry": "Ag", "relative_intensity": null, "raman_active": true, "kinetic_energy": "O 86%", "motion": "stretches Sc–O and Y–O"}, {"frequency_cm-1": 328, "symmetry": "B2u (∥ b)", "relative_intensity": 21, "raman_active": false, "kinetic_energy": "O 73%, Y 15%", "motion": "stretches Y–O and Sc–O"}, {"frequency_cm-1": 328, "symmetry": "B1u (∥ c)", "relative_intensity": 12, "raman_active": false, "kinetic_energy": "O 73%, Sc 17%"}, {"frequency_cm-1": 333, "symmetry": "B2g", "relative_intensity": null, "raman_active": true, "kinetic_energy": "O 91%", "motion": "stretches Sc–O"}, {"frequency_cm-1": 339, "symmetry": "B1g", "relative_intensity": null, "raman_active": true, "kinetic_energy": "O 78%, Y 17%"}, {"frequency_cm-1": 339, "symmetry": "B3g", "relative_intensity": null, "raman_active": true, "kinetic_energy": "O 91%", "motion": "stretches Y–O"}, {"frequency_cm-1": 339, "symmetry": "Au", "relative_intensity": null, "raman_active": false, "kinetic_energy": "O 92%", "motion": "stretches Sc–O"}, {"frequency_cm-1": 340, "symmetry": "B3u (∥ a)", "relative_intensity": 87, "raman_active": false, "kinetic_energy": "O 47%, Sc 36%, Y 17%", "motion": "stretches Sc–O"}, {"frequency_cm-1": 349, "symmetry": "B1u (∥ c)", "relative_intensity": 48, "raman_active": false, "kinetic_energy": "O 49%, Y 31%, Sc 20%", "motion": "stretches Y–O and Sc–O"}, {"frequency_cm-1": 356, "symmetry": "B2g", "relative_intensity": null, "raman_active": true, "kinetic_energy": "O 96%", "motion": "stretches Y–O"}, {"frequency_cm-1": 356, "symmetry": "B1g", "relative_intensity": null, "raman_active": true, "kinetic_energy": "O 92%", "motion": "stretches Y–O"}, {"frequency_cm-1": 364, "symmetry": "B3u (∥ a)", "relative_intensity": 51, "raman_active": false, "kinetic_energy": "O 75%, Sc 16%", "motion": "stretches Y–O and Sc–O"}, {"frequency_cm-1": 365, "symmetry": "B2u (∥ b)", "relative_intensity": 0, "raman_active": false, "kinetic_energy": "Sc 52%, O 32%, Y 16%"}, {"frequency_cm-1": 366, "symmetry": "Au", "relative_intensity": null, "raman_active": false, "kinetic_energy": "O 82%"}, {"frequency_cm-1": 369, "symmetry": "B3g", "relative_intensity": null, "raman_active": true, "kinetic_energy": "O 95%", "motion": "stretches Y–O and Sc–O"}, {"frequency_cm-1": 371, "symmetry": "Ag", "relative_intensity": null, "raman_active": true, "kinetic_energy": "O 83%, Sc 17%", "motion": "stretches Sc–O"}, {"frequency_cm-1": 376, "symmetry": "B3u (∥ a)", "relative_intensity": 0, "raman_active": false, "kinetic_energy": "Sc 59%, O 23%, Y 17%", "motion": "stretches Sc–O"}, {"frequency_cm-1": 377, "symmetry": "B1g", "relative_intensity": null, "raman_active": true, "kinetic_energy": "O 86%", "motion": "stretches Y–O"}, {"frequency_cm-1": 381, "symmetry": "B1u (∥ c)", "relative_intensity": 0, "raman_active": false, "kinetic_energy": "O 90%", "motion": "stretches Y–O"}, {"frequency_cm-1": 383, "symmetry": "Ag", "relative_intensity": null, "raman_active": true, "kinetic_energy": "O 93%", "motion": "stretches Y–O and Sc–O"}, {"frequency_cm-1": 386, "symmetry": "B2u (∥ b)", "relative_intensity": 11, "raman_active": false, "kinetic_energy": "O 68%, Sc 30%", "motion": "stretches Sc–O"}, {"frequency_cm-1": 389, "symmetry": "B3g", "relative_intensity": null, "raman_active": true, "kinetic_energy": "O 86%", "motion": "stretches Y–O"}, {"frequency_cm-1": 389, "symmetry": "B3u (∥ a)", "relative_intensity": 12, "raman_active": false, "kinetic_energy": "O 91%", "motion": "stretches Y–O"}, {"frequency_cm-1": 398, "symmetry": "B2u (∥ b)", "relative_intensity": 0, "raman_active": false, "kinetic_energy": "O 83%", "motion": "stretches Y–O"}, {"frequency_cm-1": 405, "symmetry": "B1u (∥ c)", "relative_intensity": 100, "raman_active": false, "kinetic_energy": "Sc 60%, O 34%", "motion": "stretches Sc–O"}, {"frequency_cm-1": 406, "symmetry": "B2g", "relative_intensity": null, "raman_active": true, "kinetic_energy": "O 88%", "motion": "stretches Y–O"}, {"frequency_cm-1": 409, "symmetry": "Ag", "relative_intensity": null, "raman_active": true, "kinetic_energy": "O 91%", "motion": "stretches Y–O"}, {"frequency_cm-1": 410, "symmetry": "B1g", "relative_intensity": null, "raman_active": true, "kinetic_energy": "O 90%", "motion": "stretches Sc–O"}, {"frequency_cm-1": 419, "symmetry": "Au", "relative_intensity": null, "raman_active": false, "kinetic_energy": "O 87%", "motion": "stretches Y–O"}, {"frequency_cm-1": 424, "symmetry": "B2g", "relative_intensity": null, "raman_active": true, "kinetic_energy": "O 88%", "motion": "stretches Y–O"}, {"frequency_cm-1": 428, "symmetry": "B2u (∥ b)", "relative_intensity": 12, "raman_active": false, "kinetic_energy": "O 90%"}, {"frequency_cm-1": 432, "symmetry": "B3g", "relative_intensity": null, "raman_active": true, "kinetic_energy": "O 93%", "motion": "stretches Y–O"}, {"frequency_cm-1": 444, "symmetry": "Au", "relative_intensity": null, "raman_active": false, "kinetic_energy": "O 78%, Sc 22%", "motion": "stretches Sc–O"}, {"frequency_cm-1": 445, "symmetry": "B3g", "relative_intensity": null, "raman_active": true, "kinetic_energy": "O 94%", "motion": "stretches Sc–O and Y–O"}, {"frequency_cm-1": 448, "symmetry": "B2g", "relative_intensity": null, "raman_active": true, "kinetic_energy": "O 95%", "motion": "stretches Y–O and Sc–O"}, {"frequency_cm-1": 451, "symmetry": "B1u (∥ c)", "relative_intensity": 1, "raman_active": false, "kinetic_energy": "O 96%", "motion": "stretches Y–O"}, {"frequency_cm-1": 455, "symmetry": "B3u (∥ a)", "relative_intensity": 0, "raman_active": false, "kinetic_energy": "O 97%", "motion": "stretches Y–O"}, {"frequency_cm-1": 455, "symmetry": "B1u (∥ c)", "relative_intensity": 2, "raman_active": false, "kinetic_energy": "O 91%", "motion": "stretches Y–O and Sc–O"}, {"frequency_cm-1": 457, "symmetry": "Au", "relative_intensity": null, "raman_active": false, "kinetic_energy": "O 95%", "motion": "stretches Y–O"}, {"frequency_cm-1": 459, "symmetry": "Ag", "relative_intensity": null, "raman_active": true, "kinetic_energy": "O 96%", "motion": "stretches Y–O"}, {"frequency_cm-1": 460, "symmetry": "B1g", "relative_intensity": null, "raman_active": true, "kinetic_energy": "O 92%", "motion": "stretches Y–O"}, {"frequency_cm-1": 464, "symmetry": "B2g", "relative_intensity": null, "raman_active": true, "kinetic_energy": "O 97%", "motion": "stretches Sc–O"}, {"frequency_cm-1": 468, "symmetry": "B2u (∥ b)", "relative_intensity": 13, "raman_active": false, "kinetic_energy": "O 95%", "motion": "stretches Y–O and Sc–O"}, {"frequency_cm-1": 486, "symmetry": "B3u (∥ a)", "relative_intensity": 2, "raman_active": false, "kinetic_energy": "O 99%", "motion": "stretches Sc–O and Y–O"}, {"frequency_cm-1": 492, "symmetry": "B1g", "relative_intensity": null, "raman_active": true, "kinetic_energy": "O 98%", "motion": "stretches Y–O"}, {"frequency_cm-1": 503, "symmetry": "B2u (∥ b)", "relative_intensity": 2, "raman_active": false, "kinetic_energy": "O 93%", "motion": "stretches Y–O and Sc–O"}, {"frequency_cm-1": 507, "symmetry": "B3g", "relative_intensity": null, "raman_active": true, "kinetic_energy": "O 93%", "motion": "stretches Y–O"}, {"frequency_cm-1": 519, "symmetry": "B3u (∥ a)", "relative_intensity": 3, "raman_active": false, "kinetic_energy": "O 96%", "motion": "stretches Y–O"}, {"frequency_cm-1": 529, "symmetry": "B1u (∥ c)", "relative_intensity": 0, "raman_active": false, "kinetic_energy": "O 99%", "motion": "stretches Y–O"}, {"frequency_cm-1": 535, "symmetry": "B2g", "relative_intensity": null, "raman_active": true, "kinetic_energy": "O 90%", "motion": "stretches Y–O and Sc–O"}, {"frequency_cm-1": 549, "symmetry": "Au", "relative_intensity": null, "raman_active": false, "kinetic_energy": "O 90%", "motion": "stretches Y–O and Sc–O"}, {"frequency_cm-1": 553, "symmetry": "B3g", "relative_intensity": null, "raman_active": true, "kinetic_energy": "O 95%", "motion": "stretches Sc–O"}, {"frequency_cm-1": 557, "symmetry": "B1g", "relative_intensity": null, "raman_active": true, "kinetic_energy": "O 89%", "motion": "stretches Sc–O and Y–O"}, {"frequency_cm-1": 570, "symmetry": "Ag", "relative_intensity": null, "raman_active": true, "kinetic_energy": "O 100%", "motion": "stretches Sc–O"}, {"frequency_cm-1": 582, "symmetry": "B3u (∥ a)", "relative_intensity": 2, "raman_active": false, "kinetic_energy": "O 89%", "motion": "stretches Sc–O and Y–O"}, {"frequency_cm-1": 594, "symmetry": "Ag", "relative_intensity": null, "raman_active": true, "kinetic_energy": "O 100%", "motion": "stretches Y–O"}, {"frequency_cm-1": 594, "symmetry": "B1u (∥ c)", "relative_intensity": 2, "raman_active": false, "kinetic_energy": "O 87%", "motion": "stretches Y–O"}, {"frequency_cm-1": 601, "symmetry": "B2u (∥ b)", "relative_intensity": 14, "raman_active": false, "kinetic_energy": "O 90%", "motion": "stretches Y–O"}, {"frequency_cm-1": 609, "symmetry": "Au", "relative_intensity": null, "raman_active": false, "kinetic_energy": "O 90%", "motion": "stretches Y–O and Sc–O"}, {"frequency_cm-1": 615, "symmetry": "Ag", "relative_intensity": null, "raman_active": true, "kinetic_energy": "O 100%", "motion": "stretches Y–O"}, {"frequency_cm-1": 621, "symmetry": "B3g", "relative_intensity": null, "raman_active": true, "kinetic_energy": "O 93%", "motion": "stretches Sc–O and Y–O"}, {"frequency_cm-1": 628, "symmetry": "B1g", "relative_intensity": null, "raman_active": true, "kinetic_energy": "O 94%", "motion": "stretches Y–O and Sc–O"}, {"frequency_cm-1": 631, "symmetry": "Au", "relative_intensity": null, "raman_active": false, "kinetic_energy": "O 91%", "motion": "stretches Y–O"}, {"frequency_cm-1": 639, "symmetry": "B2g", "relative_intensity": null, "raman_active": true, "kinetic_energy": "O 94%", "motion": "stretches Y–O and Sc–O"}]}, "ground_state": {"method": "r²SCAN", "program": "dft", "energy_above_hull_meV_per_atom": 38, "magnetic_order": "none"}, "notes_on_the_results": {"notes": ["The second strongest line, at 340 cm⁻¹, is 87% as strong as the strongest, so a small error could make them change places.", "The Born charges, as means over directions and each element's atoms, are 3.67 for Y, 3.75 for Sc and −2.47 for O.", "The remaining notes are on the crystal's structure and ground state.", "Another structure of this formula, one from the Materials Project in space group Pnma, lies 23 meV per atom below the crystal."]}, "run_times": {"this_property": ["r²SCAN DFPT Γ-point phonons, permittivity and Born charges with their ground state (40 atoms, 3×3×3 k-mesh, 3×3×3 k-mesh for the density and further k-points of its own for the field's response): 7 s on one H100 GPU."]}}